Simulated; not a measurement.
{"material": "amorphous Sb₄₅Se₅₅", "family": "infrared chalcogenide glasses", "design": {"base": "Sb", "second": "Se", "second_percent": 55, "third": null, "third_percent": 0, "fourth": null, "fourth_percent": 0}, "nominal_atomic_percent": {"Sb": 45.0, "Se": 55.0}, "method": "One cell of this glass, which learned potentials quenched from the melt and DFT then relaxed. One cell's values scatter about the glass's. The melts were cooled under a load, which was chosen to bring six trial glasses near their measured densities. So fast a quench leaves more disorder than a real glass has, and the composition may really crystallise or unmix. VASP then calculated the cells in r²SCAN+rVV10 at one k-point, without spin. A cell counts as relaxed if no force is over 0.15 eV/Å. A learned potential proposes how the ions follow a strain or a field, and directions in which it slides are pinned. That can leave one cell's modulus a fifth too high. The moduli are Voigt's averages, an upper bound. Neighbours are counted within 0.4 Å of the sum of their covalent radii but not across four-membered rings, and their means are over the atoms. The mean bond length averages each kind of bond's median. The formation energy is from the elements' crystals and molecules, whose runs had their own cutoff and k-meshes, with no correction. The electrons' responses are plain r²SCAN's. The spectrum is of independent electrons on a finer mesh, with the empty bands raised by HSE06's shift. Tauc's line is fitted where α is 100,000 to 400,000 per cm. The index is at 1550 nm, from that spectrum alone. The index leaves out the defects' absorption, below the Tauc gap or under 0.25 eV in r²SCAN. A nearly gapless cell's index can be a fifth from the others'.", "check_against_measurements": {"summary": "Against measurements on chalcogenide films and glasses, this method's mean error, and its root-mean-square error in a change, were: density 3% low and 4% (32 cases, and 1 with no value); Young's modulus 14% low and 20% (32 cases); index 7% high and 11% (18 cases); dielectric constant κ 4% high and 24% (8 cases, and 2 with no value); Tauc gap 22% low and 29% (27 cases). Over amorphous materials of all sorts, they were 1% high and 2% for 50 bond lengths, and 1% high and 13% for 53 coordination numbers. Between like materials the Tauc gap did no better than predicting no change. There were too few cases to judge dielectric constant κ. No formation energy or thermal conductivity was compared.", "properties": {"density": {"bar": "met", "least_change_taken_as_resolved": "10%"}, "Young's modulus": {"bar": "missed, with an error in a change of 20%, against a bar of 13% and 44% for predicting no change", "least_change_taken_as_resolved": "22%"}, "refractive index": {"bar": "missed, with an error in a change of 11%, against a bar of 3.5% and 22% for predicting no change", "least_change_taken_as_resolved": "13%"}, "mean bond length": {"bar": "missed, with an error in a change of 2.7% among films, against a bar of 2% and 22% for predicting no change", "least_change_taken_as_resolved": "4%"}, "mean coordination number": {"bar": "missed, with an error in a change of 13% (15% among films), against a bar of 10% and 69% for predicting no change", "least_change_taken_as_resolved": "17%"}}, "failed": {"Tauc gap, between like materials": "an error in a change of 29%, against a bar of 9% and 24% for predicting no change"}}, "atoms_in_the_cell": {"Sb": 44, "Se": 54}, "density_g_per_cm3": 5.249, "youngs_modulus_gpa": 19.335, "mean_coordination": 2.612, "mean_bond_length_angstrom": 2.669, "formation_energy_ev_per_atom": -0.158, "static_dielectric_constant": 26.684, "refractive_index": 3.504, "tauc_gap_ev": 1.117, "bulk_modulus_gpa": 15.153, "shear_modulus_gpa": 7.51, "electronic_dielectric_constant": 11.185, "hse06_gap_between_levels_at_gamma_ev": 1.14, "failures": [], "structure_from_the_learned_potential": {"cubic_cell_side_angstrom": 14.267, "positions_angstrom": {"Sb": [[14.148, 13.546, 0.931], [6.588, 1.538, 0.441], [3.45, 10.951, 10.503], [6.725, 10.819, 5.722], [9.293, 8.267, 10.711], [3.154, 5.776, 10.537], [6.827, 14.165, 8.252], [8.921, 13.817, 2.767], [6.827, 12.146, 12.928], [2.011, 3.081, 7.631], [13.216, 4.224, 4.77], [2.391, 0.775, 10.972], [13.141, 9.965, 10.253], [9.823, 9.404, 3.755], [10.158, 6.669, 0.438], [13.919, 7.776, 1.96], [13.902, 12.395, 7.43], [7.145, 9.941, 9.656], [8.041, 7.134, 4.033], [4.513, 2.853, 10.969], [3.597, 9.742, 3.11], [11.475, 1.65, 13.869], [14.049, 11.076, 3.769], [8.908, 1.917, 8.299], [3.881, 8.831, 7.564], [8.164, 8.32, 13.478], [5.662, 5.258, 14.218], [13.65, 5.695, 12.874], [2.865, 12.791, 5.839], [13.174, 6.497, 8.246], [11.414, 9.095, 1.359], [9.059, 10.882, 0.035], [3.309, 12.259, 13.884], [2.199, 8.479, 13.03], [3.108, 6.188, 4.742], [1.918, 4.218, 1.598], [11.247, 4.288, 8.613], [9.921, 4.458, 5.669], [9.995, 12.373, 7.535], [4.066, 0.627, 2.937], [12.542, 2.219, 10.284], [12.227, 0.677, 3.904], [8.472, 3.991, 11.823], [5.744, 5.072, 7.341]], "Se": [[11.112, 6.121, 12.31], [5.204, 10.044, 12.374], [6.286, 7.605, 0.897], [8.8, 0.065, 0.138], [10.441, 10.341, 11.735], [6.885, 1.813, 11.362], [12.952, 6.67, 5.619], [1.61, 7.912, 10.524], [1.326, 3.904, 10.051], [3.146, 6.014, 7.709], [4.555, 12.058, 3.954], [1.827, 0.566, 8.438], [5.598, 7.863, 9.254], [8.847, 5.163, 9.475], [12.585, 13.719, 13.103], [5.163, 8.217, 5.378], [2.539, 5.669, 13.225], [10.327, 1.51, 11.382], [12.257, 12.332, 9.491], [5.662, 12.648, 0.915], [10.923, 0.585, 7.267], [13.213, 5.345, 1.21], [13.924, 8.502, 13.685], [8.578, 12.878, 9.691], [13.561, 2.925, 12.67], [7.906, 10.676, 2.515], [3.096, 6.531, 2.081], [4.247, 3.107, 2.0], [10.038, 1.891, 3.258], [1.364, 11.144, 12.04], [7.815, 2.998, 6.18], [4.82, 2.727, 8.381], [3.854, 0.932, 5.542], [2.168, 0.312, 0.083], [7.852, 3.817, 0.605], [13.529, 2.975, 6.992], [1.53, 3.851, 4.264], [1.929, 10.735, 1.314], [12.451, 10.935, 5.835], [5.085, 4.486, 4.892], [7.871, 13.294, 5.941], [5.016, 11.41, 7.602], [4.387, 13.363, 10.954], [0.887, 13.411, 4.079], [6.645, 1.272, 3.101], [6.525, 5.781, 11.82], [8.462, 9.708, 7.396], [11.57, 8.511, 8.607], [11.542, 12.804, 2.609], [8.869, 6.661, 6.493], [0.834, 10.343, 8.406], [13.596, 1.683, 1.815], [1.737, 9.627, 4.923], [9.508, 5.187, 3.191]]}}, "structure_relaxed_by_dft": {"cubic_cell_side_angstrom": 14.492, "positions_angstrom": {"Sb": [[14.298, 13.752, 0.948], [6.786, 1.673, 0.358], [3.366, 10.946, 10.66], [7.031, 11.105, 5.902], [9.424, 8.461, 10.894], [3.274, 5.89, 10.657], [7.109, 0.026, 9.055], [9.036, 14.059, 2.82], [6.751, 12.381, 12.919], [2.14, 3.144, 7.752], [13.588, 4.217, 4.944], [2.389, 0.762, 10.974], [13.267, 9.932, 10.371], [9.416, 9.407, 3.64], [10.004, 6.865, 0.526], [13.813, 7.895, 2.047], [14.343, 12.207, 7.534], [7.297, 10.247, 9.844], [7.758, 6.96, 3.779], [4.712, 2.659, 11.086], [3.896, 10.094, 3.099], [11.663, 1.805, 14.152], [14.465, 11.158, 3.763], [9.127, 2.032, 8.524], [4.113, 9.075, 7.617], [8.148, 8.512, 13.596], [5.777, 5.344, 13.966], [14.001, 5.688, 13.254], [3.011, 13.083, 5.769], [13.564, 6.569, 8.387], [11.314, 9.274, 1.418], [8.908, 11.114, 14.452], [3.291, 12.556, 14.018], [2.065, 8.729, 13.451], [3.179, 6.353, 4.936], [1.898, 4.412, 1.721], [11.799, 4.234, 8.722], [9.803, 4.648, 5.817], [10.157, 12.633, 7.653], [4.168, 0.838, 2.84], [13.039, 2.351, 10.636], [12.372, 0.462, 4.071], [8.977, 4.38, 11.875], [6.029, 4.981, 7.55]], "Se": [[10.934, 6.104, 12.705], [5.143, 10.273, 12.62], [6.084, 7.725, 0.503], [9.035, 0.253, 0.184], [10.802, 10.367, 11.93], [6.914, 1.327, 11.453], [13.184, 6.651, 5.776], [1.617, 7.888, 10.934], [1.483, 3.91, 10.218], [3.388, 6.1, 8.073], [4.812, 12.403, 3.976], [1.797, 0.611, 8.458], [5.836, 8.123, 9.317], [9.534, 5.437, 9.549], [12.69, 14.07, 13.376], [5.195, 8.37, 5.293], [2.107, 5.663, 13.698], [10.688, 1.849, 11.613], [12.66, 12.347, 9.543], [5.674, 13.177, 0.663], [11.038, 0.656, 7.473], [13.243, 5.435, 1.305], [13.992, 8.713, 14.063], [9.05, 13.044, 10.019], [13.97, 2.986, 13.091], [7.674, 10.885, 2.302], [3.147, 6.67, 2.344], [4.286, 3.316, 1.928], [10.188, 1.774, 3.623], [1.314, 11.124, 12.293], [7.81, 2.962, 6.388], [4.964, 2.616, 8.513], [3.863, 1.049, 5.439], [2.031, 0.328, 0.07], [7.882, 4.12, 0.442], [13.949, 2.906, 7.136], [1.633, 3.967, 4.478], [2.101, 10.973, 1.305], [12.824, 11.01, 5.789], [5.117, 4.565, 5.133], [8.111, 13.483, 6.121], [5.159, 11.576, 7.653], [4.243, 13.396, 10.975], [0.982, 13.534, 4.059], [6.758, 1.488, 2.983], [6.791, 5.902, 11.633], [8.669, 9.933, 7.639], [11.776, 8.444, 8.743], [11.53, 12.889, 2.763], [8.412, 6.781, 6.326], [0.87, 10.076, 8.513], [13.696, 1.578, 1.993], [1.994, 9.894, 4.909], [9.634, 5.149, 3.312]]}}, "run_times": ["melt and quench on a learned NEP in LAMMPS, and an anneal on PET-MAD-S 1.6, 6 runs (98 to 102 atoms): 977 to 1,271 s each on 4 vCPUs (AMD EPYC).", "r²SCAN+rVV10 relaxation in VASP, 6 runs (98 to 102 atoms): 710 to 2,126 s each on 16 vCPUs (AMD EPYC, Intel Xeon).", "r²SCAN response to a field in VASP, 4 runs (98 to 102 atoms): 1,260 to 3,046 s each on 16 vCPUs (AMD EPYC, Intel Xeon).", "r²SCAN+rVV10 force constants in VASP, 4 runs (98 to 102 atoms): 444 to 762 s each on 16 vCPUs (AMD EPYC, Intel Xeon).", "r²SCAN+rVV10 elastic constants in VASP, 6 runs (98 to 102 atoms): 619 to 2,160 s each on 16 vCPUs (AMD EPYC, Intel Xeon).", "HSE06 levels in VASP, 4 runs (98 to 102 atoms): 170 to 281 s each on 16 vCPUs (AMD EPYC).", "r²SCAN optical spectrum in VASP, 4 runs (98 to 102 atoms): 581 to 707 s each on 16 vCPUs (AMD EPYC)."]}